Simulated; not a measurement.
{"material": "amorphous SiO₂/largely crystalline HfO₂ with an oxide layer of 75% Dy and 25% Ca", "family": "dipole layers between amorphous silica and largely crystalline hafnia", "design": {"dopant": "Ca", "codopant": "Dy", "share": 75}, "added_cations_1e14_per_cm2": {"Ca": 1.81, "Dy": 5.44}, "method": "Learned potentials made this structure. NEP89 quenched the two films, and PET-MAD relaxed them, and then, with every mass set to 25 u, melted the middle of the stack at 5000 K, held it at 3200 K for 4.5 ps, cooled it to 1400 K in 9 ps and then to 100 K, and relaxed it. r²SCAN in our DFT code at 500 eV (PAW, Γ point, dipole correction) then relaxed it for up to 12 steps, towards 0.12 eV/Å. Atoms tagged 0 stayed where the potentials put them, and those tagged 2 moved as one body. The undoped stacks' and crystalline oxides' values were calculated beforehand in our DFT code, with the same PAW files. A threshold shift is the vacuum step of a blank, which is the same stack with a layer of HfO₂, less this stack's. The learned potential is poor for open 4f shells, so it melted Y in place of Dy, and only the DFT relaxation tells the two apart. There Dy is trivalent, with its 4f electrons held in the core, so their levels are left out of the gap.", "check_against_measurements": "This method missed its check: for six elements, differences between mean shifts were 0.32 V off, where 0.25 was allowed and predicting no change gives 0.44. That supports a large change's direction, and not its size. The other quantities are unchecked. No measured shift was compared for Ca. Measured with Dy alone, in other stacks: about −0.25 V from a 1 nm cap, of which an unknown share reached the interface (Van Elshocht et al., Journal of Vacuum Science and Technology B 27, 209, 2009).", "limits": "There is no silicon channel, gate metal or fixed charge, and the layer was put at the interface by hand. The potentials have no explicit long-range electrostatics. PET-MAD's energies favour large dipoles more than r²SCAN's do, so it probably exaggerates differences between layers. The slab's free faces can set its gap. The melt's height is fixed by an assumed volume for each oxide, which the added thickness mostly repeats.", "note": "This is one small glass. Its step scatters from glass to glass by 0.6 to 1.2 V, depending on the layer, so only the mean of many is a prediction. A state's shares are as our DFT code divides it among the atoms, and another division would give other shares.", "caution": "Some of these results are doubtful; see the notes after them.", "zero_of_the_shifts": "The blank only adds HfO₂ to HfO₂, which should shift nothing, yet its vacuum step lies 0.26 ± 0.05 V from that of the stack with no layer, for an unknown cause. So the zero of these shifts is unsure by about that much, and those from the blank were mostly more negative than the measured ones.", "threshold_shift_of_all_cells_V": {"mean": -0.595, "standard_error": 0.078, "cells": 128, "mean_from_the_stack_with_no_layer": -0.33}, "r2SCAN": {"vacuum_step_hafnia_less_silica_eV": -1.3, "slab_gap_eV": 3.916, "highest_filled_state_shares": {"O": 0.95, "Si": 0.03, "Hf": 0.0, "Ca": 0.0, "Dy": 0.02}, "lowest_empty_state_shares": {"O": 0.39, "Si": 0.0, "Hf": 0.61, "Ca": 0.0, "Dy": 0.0}, "threshold_shift_V": 0.753, "largest_force_left_eV_per_angstrom": 0.088, "dopants": {"Ca": {"effective_coordination_number": 4.34, "oxygen_bond_angstrom": 2.262, "share_of_its_oxygens_on_Si": 0.33, "share_of_its_oxygens_on_Hf": 0.67}, "Dy": {"effective_coordination_number": 5.18, "oxygen_bond_angstrom": 2.256, "share_of_its_oxygens_on_Si": 0.52, "share_of_its_oxygens_on_Hf": 0.63}}, "Si_O_Si_bridges": 41, "oxygens_on_one_Si": 14, "O_O_bonds": 0}, "structure_from_the_learned_potentials": {"cell_angstrom": [10.5, 10.5, 29.0], "elements": "O O Si Si O O O O O Si O O O Si Si Si O O Si O Si O O Si O Si O Si O O O O O O O Si Si O Si O Si Si Si O O O Si Si O Si O O O O Si O O Si O O O O O O Si O O O O O Si O Hf O O O O Hf Hf Hf O O O O O Hf O Hf O Hf O O O O Hf Hf O O Hf O O O Hf Hf Hf O O O O Hf O O Hf O O Hf Hf O O O O O O O O Hf O Hf O O O O Hf O O O Hf Hf O Hf O O Hf O O O Ca O Ca O Dy O O Dy Dy Dy Dy O O O Dy O O", "tags": "0101110001010011111010110011101101100000001000010100000110111011010100112212122211112121211122221212111212221122211211221221111211121221222112121111111111111111111", "positions_angstrom": [[4.548, 9.423, 6.185], [9.892, 3.445, 9.23], [1.286, 8.733, 8.794], [0.382, 2.265, 9.732], [3.727, 8.404, 18.403], [3.933, 2.05, 11.056], [8.358, 1.677, 8.355], [8.595, 7.397, 7.648], [8.01, 4.345, 7.46], [4.399, 5.559, 9.971], [7.079, 8.586, 5.695], [10.192, 1.087, 10.576], [4.397, 6.359, 8.572], [4.321, 5.8, 7.075], [5.574, 7.432, 12.327], [4.408, 9.54, 13.869], [8.626, 8.314, 9.99], [9.286, 2.65, 14.808], [9.302, 5.336, 11.176], [0.946, 1.65, 8.337], [9.361, 7.21, 9.031], [2.76, 8.645, 8.106], [5.968, 1.502, 9.592], [8.532, 4.043, 14.976], [8.089, 6.135, 5.469], [7.242, 4.876, 6.116], [7.067, 8.193, 12.307], [4.576, 2.388, 9.642], [4.615, 8.769, 12.42], [6.336, 0.711, 5.213], [5.345, 6.442, 10.995], [2.871, 5.405, 10.477], [6.229, 2.314, 7.252], [3.396, 8.534, 14.669], [2.456, 4.301, 12.818], [0.662, 1.818, 6.726], [0.393, 9.435, 6.119], [3.767, 2.085, 8.187], [6.037, 2.273, 5.655], [2.039, 2.406, 6.15], [8.977, 3.139, 7.924], [6.831, 1.205, 8.253], [0.279, 10.276, 11.368], [0.237, 0.528, 5.82], [6.647, 10.227, 7.632], [4.456, 2.57, 5.514], [3.451, 2.866, 6.769], [8.582, 8.175, 11.611], [1.895, 8.942, 5.677], [1.816, 4.516, 11.35], [9.952, 2.892, 6.641], [6.951, 3.549, 5.143], [3.434, 4.455, 7.052], [9.718, 8.455, 5.526], [8.378, 7.651, 6.061], [5.028, 4.035, 9.818], [1.498, 2.999, 10.708], [3.227, 8.516, 6.532], [9.052, 6.708, 12.023], [0.411, 5.232, 11.392], [3.43, 5.44, 18.71], [3.613, 6.975, 6.205], [8.372, 4.145, 11.594], [5.21, 6.396, 13.526], [6.135, 9.835, 6.134], [9.01, 5.776, 9.629], [0.512, 7.299, 8.97], [7.137, 4.256, 14.17], [0.296, 9.447, 7.732], [5.799, 5.492, 6.509], [10.037, 6.723, 15.265], [1.183, 9.447, 10.247], [1.44, 0.084, 22.327], [5.274, 8.838, 21.848], [9.28, 0.194, 19.846], [0.071, 0.088, 23.8], [0.798, 7.06, 20.052], [9.277, 1.834, 23.427], [1.439, 7.084, 22.326], [9.277, 8.832, 23.43], [9.1, 7.134, 16.579], [1.267, 1.678, 18.093], [6.478, 3.626, 20.172], [1.053, 9.143, 18.035], [5.32, 7.087, 23.806], [7.611, 7.043, 17.961], [8.131, 0.084, 23.856], [5.109, 5.211, 19.731], [2.552, 1.834, 22.043], [10.388, 5.183, 19.727], [6.524, 7.252, 16.164], [6.51, 1.985, 18.184], [0.072, 7.087, 23.801], [8.131, 3.584, 23.854], [4.024, 8.832, 23.431], [6.688, 7.084, 22.332], [6.239, 8.97, 17.93], [0.024, 5.34, 21.843], [4.71, 8.383, 16.454], [7.8, 1.834, 22.044], [1.918, 1.874, 15.176], [8.632, 5.597, 18.906], [7.808, 3.604, 18.457], [1.439, 3.584, 22.326], [5.203, 8.971, 19.701], [8.131, 7.083, 23.857], [5.32, 0.086, 23.805], [7.8, 5.335, 22.043], [3.754, 2.173, 17.841], [3.731, 1.724, 15.778], [7.802, 8.833, 22.044], [5.32, 3.586, 23.806], [4.024, 5.333, 23.432], [4.41, 3.481, 15.236], [3.958, 3.44, 20.073], [4.024, 1.833, 23.433], [2.526, 10.48, 18.353], [3.72, 10.314, 16.682], [0.025, 8.838, 21.844], [5.274, 5.339, 21.849], [1.26, 3.512, 20.227], [0.071, 3.585, 23.799], [2.879, 3.585, 23.854], [8.664, 8.426, 18.934], [5.738, 9.42, 14.835], [10.39, 1.81, 19.667], [6.214, 5.218, 18.055], [6.689, 0.083, 22.333], [6.432, 0.093, 20.172], [9.224, 3.462, 19.98], [6.094, 7.092, 20.048], [2.879, 0.084, 23.855], [2.509, 3.64, 18.632], [0.024, 1.839, 21.842], [2.553, 8.834, 22.04], [3.961, 0.172, 19.746], [9.276, 5.334, 23.428], [6.688, 3.584, 22.332], [5.273, 1.839, 21.848], [5.158, 1.856, 19.661], [3.935, 6.506, 16.183], [2.878, 7.084, 23.854], [10.426, 8.96, 19.705], [2.552, 5.334, 22.042], [9.499, 9.46, 12.024], [8.75, 10.333, 16.238], [1.978, 6.921, 17.713], [0.929, 4.845, 18.07], [6.371, 4.041, 12.155], [9.567, 5.266, 14.717], [2.544, 1.916, 12.76], [4.044, 0.629, 13.877], [1.292, 0.084, 20.206], [7.932, 8.762, 15.071], [5.804, 5.093, 15.74], [10.32, 1.409, 16.088], [7.825, 0.134, 18.229], [7.922, 4.221, 16.509], [1.24, 0.299, 12.519], [9.676, 7.922, 14.264], [2.903, 6.347, 14.32], [9.163, 2.053, 17.92], [1.137, 6.621, 15.542]]}, "structure_after_r2SCAN": {"cell_angstrom": [10.5, 10.5, 29.0], "elements": "O O Si Si O O O O O Si O O O Si Si Si O O Si O Si O O Si O Si O Si O O O O O O O Si Si O Si O Si Si Si O O O Si Si O Si O O O O Si O O Si O O O O O O Si O O O O O Si O Hf O O O O Hf Hf Hf O O O O O Hf O Hf O Hf O O O O Hf Hf O O Hf O O O Hf Hf Hf O O O O Hf O O Hf O O Hf Hf O O O O O O O O Hf O Hf O O O O Hf O O O Hf Hf O Hf O O Hf O O O Ca O Ca O Dy O O Dy Dy Dy Dy O O O Dy O O", "tags": "0101110001010011111010110011101101100000001000010100000110111011010100112212122211112121211122221212111212221122211211221221111211121221222112121111111111111111111", "positions_angstrom": [[4.548, 9.423, 6.185], [9.903, 3.4, 9.24], [1.286, 8.733, 8.794], [0.375, 2.203, 9.745], [3.884, 7.892, 18.277], [4.053, 2.16, 11.086], [8.358, 1.677, 8.355], [8.595, 7.397, 7.648], [8.01, 4.345, 7.46], [4.544, 5.477, 9.918], [7.079, 8.586, 5.695], [10.169, 1.02, 10.577], [4.397, 6.359, 8.572], [4.321, 5.8, 7.075], [5.759, 7.15, 12.289], [4.53, 9.175, 13.8], [8.635, 8.258, 10.01], [9.486, 2.224, 14.662], [9.45, 5.231, 11.068], [0.946, 1.65, 8.337], [9.369, 7.182, 9.02], [2.76, 8.645, 8.106], [5.979, 1.455, 9.598], [8.703, 3.604, 14.823], [8.089, 6.135, 5.469], [7.242, 4.876, 6.116], [7.245, 7.932, 12.412], [4.616, 2.385, 9.611], [4.77, 8.459, 12.336], [6.336, 0.711, 5.213], [5.588, 6.286, 10.886], [3.08, 5.234, 10.555], [6.229, 2.314, 7.252], [3.518, 8.134, 14.554], [2.461, 4.127, 12.822], [0.662, 1.818, 6.726], [0.393, 9.435, 6.119], [3.767, 2.085, 8.187], [6.037, 2.273, 5.655], [2.039, 2.406, 6.15], [8.977, 3.139, 7.924], [6.831, 1.205, 8.253], [0.31, 10.24, 11.38], [0.237, 0.528, 5.82], [6.647, 10.227, 7.632], [4.456, 2.57, 5.514], [3.451, 2.866, 6.769], [8.714, 8.053, 11.618], [1.895, 8.942, 5.677], [1.928, 4.351, 11.312], [9.952, 2.892, 6.641], [6.951, 3.549, 5.143], [3.434, 4.455, 7.052], [9.718, 8.455, 5.526], [8.378, 7.651, 6.061], [5.174, 3.984, 9.641], [1.559, 2.85, 10.694], [3.227, 8.516, 6.532], [9.284, 6.606, 11.922], [0.571, 5.14, 11.203], [3.63, 4.898, 18.57], [3.613, 6.975, 6.205], [8.529, 4.052, 11.529], [5.373, 6.04, 13.406], [6.135, 9.835, 6.134], [9.049, 5.72, 9.559], [0.512, 7.299, 8.97], [7.29, 3.802, 14.039], [0.296, 9.447, 7.732], [5.799, 5.492, 6.509], [10.2, 6.285, 15.15], [1.215, 9.436, 10.247], [1.6, -0.472, 22.198], [5.435, 8.282, 21.719], [9.465, -0.338, 19.702], [0.232, -0.468, 23.671], [0.97, 6.506, 19.935], [9.437, 1.278, 23.298], [1.599, 6.528, 22.197], [9.437, 8.276, 23.301], [9.223, 6.638, 16.446], [1.488, 1.126, 17.978], [6.652, 3.091, 20.03], [1.198, 8.558, 17.923], [5.48, 6.531, 23.677], [7.758, 6.512, 17.838], [8.292, -0.472, 23.726], [5.296, 4.669, 19.602], [2.712, 1.278, 21.914], [10.551, 4.637, 19.6], [6.659, 6.765, 16.04], [6.713, 1.447, 18.061], [0.233, 6.531, 23.672], [8.292, 3.028, 23.725], [4.184, 8.276, 23.302], [6.849, 6.528, 22.203], [6.396, 8.464, 17.808], [0.185, 4.784, 21.714], [4.86, 7.907, 16.342], [7.96, 1.278, 21.915], [2.094, 1.53, 15.142], [8.81, 5.068, 18.766], [7.993, 3.075, 18.303], [1.6, 3.028, 22.197], [5.377, 8.451, 19.576], [8.291, 6.527, 23.728], [5.48, -0.47, 23.676], [7.961, 4.779, 21.914], [4.017, 1.746, 17.724], [3.904, 1.268, 15.701], [7.963, 8.277, 21.915], [5.481, 3.03, 23.677], [4.184, 4.777, 23.303], [4.587, 2.979, 15.02], [4.124, 2.911, 19.987], [4.185, 1.277, 23.304], [2.664, 9.891, 18.249], [3.855, 9.845, 16.583], [0.185, 8.282, 21.714], [5.434, 4.783, 21.72], [1.422, 2.967, 20.104], [0.232, 3.029, 23.67], [3.039, 3.029, 23.725], [8.812, 7.891, 18.816], [5.854, 9.022, 14.768], [10.576, 1.274, 19.527], [6.383, 4.682, 17.908], [6.849, -0.473, 22.204], [6.605, -0.448, 20.046], [9.387, 2.913, 19.835], [6.264, 6.552, 19.91], [3.04, -0.472, 23.726], [2.701, 3.109, 18.531], [0.185, 1.283, 21.712], [2.713, 8.278, 21.911], [4.138, -0.348, 19.597], [9.436, 4.778, 23.299], [6.848, 3.028, 22.203], [5.433, 1.283, 21.719], [5.334, 1.333, 19.526], [4.082, 6.042, 16.036], [3.039, 6.528, 23.724], [10.574, 8.399, 19.585], [2.712, 4.778, 21.913], [9.585, 9.356, 12.06], [8.906, 9.844, 16.101], [2.159, 6.369, 17.606], [1.108, 4.302, 17.959], [6.519, 3.735, 12.016], [9.704, 4.856, 14.548], [2.698, 1.787, 12.816], [4.141, 0.249, 13.776], [1.463, -0.488, 20.08], [8.058, 8.274, 14.961], [5.948, 4.601, 15.611], [10.477, 0.917, 15.927], [8.01, -0.396, 18.099], [8.1, 3.737, 16.362], [1.278, 0.278, 12.514], [9.884, 7.539, 14.207], [3.022, 5.984, 14.19], [9.368, 1.533, 17.768], [1.287, 6.156, 15.461]]}, "notes_on_the_results": {"known_limit": "Where our DFT code holds a lanthanide's 4f shell in the core, it uses pslibrary's PAW files with an added f projector. That projector was set by agreement with VASP, so a repeat in VASP isn't wholly independent. "}, "run_times": ["melt and quench of 2 cells with the learned potential PET-MAD, 64 runs (163 atoms): 2,611 to 8,496 s each on 4 vCPUs (AMD EPYC, Intel Xeon).", "r²SCAN relaxation in our DFT code, 128 runs (163 atoms): 133 to 1,072 s each on 16 vCPUs (AMD EPYC, Intel Xeon).", "HSE06 single point in our DFT code, 4 runs (163 atoms): 507 to 1,267 s each on 16 vCPUs (AMD EPYC, Intel Xeon)."]}